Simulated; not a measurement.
{"formula": "Sr2NpTiO6", "space_group": "C2/m", "property": "orbital make-up of the electronic states", "method": {"name": "r²SCAN+U (U = 1 eV on Np and 1.4 eV on Ti), with Löwdin's projections of the states", "program": "dft", "known_error": "We haven't tested it with a U on an f shell, and without a U another choice of orbitals often changes a share by 10 to 60% of itself, and typically moves a centre by 0.1 eV, or by 0.3 for an early metal's d and 0.7 for a metal's p."}, "notes": ["The DFT code projects the states on free atoms' orbitals, made orthogonal by Löwdin's method, and our own script averages over energy, so counts and shares are approximate.", "A shell's centre is the mean energy of the middle 80% of its filled states, over all its element's atoms, and its marks are the means around their 10% and 90% points. Its count includes its share of the bonds, so a formally empty shell has one too.", "What a shell has below the lowest energy that is counted, as in the 2s bands of N, O and F, is left out, so its count can be short.", "Energies are from the valence-band top, and states are counted down to −12 eV. A shell may have gaps between its marks, so its centre is a mean and needn't be a level. Weight in a distant band can pull a mark far out, and the centre too.", "The U lowers the filled states of the shell that it acts on and raises the empty ones, so these figures depend on its size.", "In reality the 5f states of Np are much changed by spin–orbit coupling and by correlation, which are left out, so their figures are only a rough guide.", "The shares of the highest filled and the lowest empty state are means over any states that are degenerate with them. Those within 0.3 eV can differ, since a flatter band nearby can outweigh that state.", "The rest of the states lies in shells that aren't named, such as most elements' outer s, or in no orbital, as between the atoms. Most metals' empty p shells aren't projected on, so their neighbours' counts and shares take in part of that weight.", "The empty d shell of Sr is projected on for the shares, and not for the counts.", "The d shells of Sr and Np are wide enough to take in part of the neighbours' states, so their weight in the filled states can be too high.", "The remaining notes are on the crystal's structure and ground state.", "The ground state's moments on neptunium are the spins alone, without the orbital moments that spin–orbit coupling brings. The real moments on neptunium, and their order, may be quite different, or they may vanish.", "With spin–orbit coupling a gap in r²SCAN+U is usually too narrow, so it needn't be nearer the real one than the gap without.", "r²SCAN+U can choose the wrong magnetic order, or give one to a crystal that really has none."], "caution": "The crystal's structure or ground state is in some doubt; see the notes after the results.", "structure": {"cell": {"a": 9.992, "b": 5.81, "c": 5.862, "beta": 124.98}, "sites": [["Sr", "4i", 0.2472, 0, 0.7351], ["Np", "2a", 0, 0, 0], ["Ti", "2d", 0, 0.5, 0.5], ["O", "4i", 0.2659, 0, 0.1816], ["O", "8j", 0.047, 0.2622, 0.3138]], "relaxed_in": "r²SCAN+U (U = 1 eV on Np and 1.4 eV on Ti)", "starting_structure": "a calculated one from the Open Quantum Materials Database"}, "values": {"filled_shells": {"Np 6d": {"electrons_per_atom": 1.6, "centre_eV": -4.15, "lower_mark_eV": -5.1, "upper_mark_eV": -2.8}, "Np 5f": {"electrons_per_atom": 3.8, "centre_eV": -0.98, "lower_mark_eV": -3.5, "upper_mark_eV": -0.1}, "Ti 3d": {"electrons_per_atom": 1.9, "centre_eV": -4.3, "lower_mark_eV": -5.1, "upper_mark_eV": -2.8}, "O 2p": {"electrons_per_atom": 5.0, "centre_eV": -3.31, "lower_mark_eV": -4.8, "upper_mark_eV": -2.0}}, "shares_within_0.3_eV_of_the_valence_band_top_percent": {"Np 5f": 81, "O 2p": 16, "Ti 3d": 2, "Sr 4d": 1, "the rest": 1}, "shares_within_0.3_eV_of_the_conduction_band_bottom_percent": {"Ti 3d": 64, "Np 5f": 20, "Np 6d": 6, "O 2p": 6, "Sr 4d": 3, "the rest": 2}, "shares_of_the_highest_filled_state_percent": {"Np 5f": 76, "O 2p": 22, "Sr 4d": 1, "the rest": 1}, "shares_of_the_lowest_empty_state_percent": {"Ti 3d": 74, "Np 6d": 17, "Sr 4d": 5, "O 2p": 4, "the rest": 1}}, "ground_state": {"method": "r²SCAN+U", "program": "dft", "energy_above_hull_meV_per_atom": 54, "magnetic_order": "antiferromagnetic"}, "notes_on_the_results": {"notes": ["The remaining notes are on the crystal's structure and ground state.", "The crystal's relaxation began in space group P-1 with 10 atoms in the primitive cell, and ended within 0.03 Å of the higher symmetry of space group C2/m.", "The electrons with a U may settle in several states, and this is the lowest that a search found in this cell."]}, "run_times": {"this_property": ["r²SCAN+U single point with density of states, 2 runs (20 atoms, 75 k-points, 792-point k-mesh for the density of states, spin-polarised): 4.6 to 18 min each on 16 vCPUs (Intel Xeon).", "Of these, the runs added for the analysis of the shells (methods run: r²SCAN+U) used 4.7 vCPU-hours.", "Of these, the runs added for the analysis of the band edges (methods run: r²SCAN+U) used 73 vCPU-minutes.", "A calculation may also rest on runs that weren't added for it."]}}